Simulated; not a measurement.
{"formula": "HfNbCAs", "space_group": "P-3m1", "property": "relaxed structure and formation energy", "method": {"name": "r²SCAN", "program": "dft", "known_error": "On compounds other than oxides and halides in our tests, it missed measured formation enthalpies by 0.06 eV per atom and volumes by 1.6% on average. Its competing phases and elements may have used any of our builds. Put on one zero, their energies agreed within 0.13 meV per atom in nine of ten, but about one magnetic run in fifty ended in another state."}, "notes": ["A learned potential took the relaxation's first steps, and DFT finished it. No distortion of lower symmetry was looked for, except any that an order of spins or orbitals brings, so the crystal may be unstable against one.", "The values with spin–orbit coupling rest on a further run, with no atom moved. All the others leave it out.", "The hull is built from a list of measured and predicted phases of these elements, in the same method. Most of those were relaxed by a learned potential and then loosely by DFT, which in a few left the potential's cell as it was.", "In our tests the cohesive energies of 22 transition metals missed by 0.4 eV per atom on average, and a compound carries its elements' errors in proportion.", "The states at the Fermi level are averaged over about 0.1 eV.", "A label such as C1 counts that element's sites, in the structure's order.", "Our list of phases has no other structure of this formula, so none was compared."], "structure": {"cell": {"a": 3.373, "c": 12.186}, "sites": [["Hf", "2d", "1/3", "2/3", 0.1015], ["Nb", "2d", "1/3", "2/3", 0.4081], ["C", "1a", 0, 0, 0], ["C", "1b", 0, 0, 0.5], ["As", "2d", "1/3", "2/3", 0.741]], "relaxed_in": "r²SCAN", "before_relaxation": {"source": "a calculated one from the Open Quantum Materials Database", "space_group": "P-3m1", "cell": {"a": 3.37, "c": 12.329}, "sites": [["Hf", "2d", "1/3", "2/3", 0.1005], ["Nb", "2d", "1/3", "2/3", 0.4076], ["C", "1a", 0, 0, 0], ["C", "1b", 0, 0, 0.5], ["As", "2d", "1/3", "2/3", 0.7414]]}}, "values": {"formation_energy_eV_per_atom": -0.956, "energy_above_hull_meV_per_atom": 0, "cohesive_energy_eV_per_atom": 6.78, "band_gap_eV": 0.0, "states_at_fermi_level_per_eV_per_atom": 0.16, "unenhanced_sommerfeld_coefficient_mJ_per_K2_per_mol_of_atoms": 0.39, "density_g_per_cm3": 9.91, "volume_Å3_per_atom": 15.01, "magnetic_order": "none", "formation_energy_with_spin_orbit_eV_per_atom": -0.956, "band_gap_with_spin_orbit_eV": 0.0, "states_at_fermi_level_with_spin_orbit_per_eV_per_atom": 0.16, "dimensions_of_bonding": 3, "is_polar": false, "nearest_neighbours_Å": {"Nb–C": 2.25, "Hf–C": 2.31, "Nb–As": 2.66}, "neighbours": {"Hf": "3 C at 2.31 Å, 3 As at 2.73 Å and 9 Hf (3 at 3.15 and 6 at 3.37 Å) [HfC₃As₃ octahedron, angles 76 to 94°]", "Nb": "3 C at 2.25 Å, 3 As at 2.66 Å and 9 Nb (3 at 2.97 and 6 at 3.37 Å) [NbC₃As₃ octahedron, angles 79 to 97°]", "C1": "6 Hf at 2.31 Å", "C2": "6 Nb at 2.25 Å", "As": "3 Nb at 2.66 Å and 3 Hf at 2.73 Å"}, "shortest_distances_of_other_pairs_Å": {"Hf–Nb": 3.74}, "lowest_mixture_of_other_formulas": [{"formula": "Hf3C2As", "space_group": "P6_3/mmc", "share_of_atoms": 0.5, "formation_energy_eV_per_atom": -1.114, "structure_is_from": "OQMD"}, {"formula": "Nb3CAs2", "space_group": "P6_3/mmc", "share_of_atoms": 0.5, "formation_energy_eV_per_atom": -0.782, "structure_is_from": "our own calculations"}], "energy_above_that_mixture_meV_per_atom": -8}, "notes_on_the_results": {"notes": ["Through its 3 C and 3 As, Hf shares a face with 1 Nb, edges with 9 Hf, and corners with 3 Hf (Hf–C–Hf 180°) and 6 Nb. Through its 3 C and 3 As, Nb shares a face with 1 Hf, edges with 9 Nb, and corners with 6 Hf and 3 Nb (Nb–C–Nb 180°).", "The formation energy is relative to hcp Hf, bcc Nb, graphite and black As (not its usual form).", "The relaxed crystal is itself among the listed phases, one from OQMD.", "No lower state came from starting with parallel spins.", "Its electrons could fill whole bands, but these overlap the next by at least 1.02 eV."]}, "run_times": {"relaxation_and_ground_state": ["The learned potential PET-MAD, first guess at the structure, which DFT may not use (8 atoms): 22 s on 4 vCPUs (AMD EPYC).", "r²SCAN single point, 5 runs (8 atoms): from 10 s (324 k-points, light settings) to 26 s (900 k-points) on 4 vCPUs (AMD EPYC), summing to 82 s.", "r²SCAN relaxation (8 atoms, 363 k-points, 6 steps): 18 s on 4 vCPUs (AMD EPYC).", "r²SCAN single point with band energies (8 atoms, 450 k-points, bands at 246 k-points): 8 s on 16 vCPUs (AMD EPYC).", "r²SCAN single point with density of states (8 atoms, 225 k-points, 1,800-point k-mesh for the density of states): 20 s on 4 vCPUs (AMD EPYC).", "r²SCAN+SOC single point with density of states (8 atoms, 225 k-points, 1,800-point k-mesh for the density of states): 22 s on 16 vCPUs (AMD EPYC).", "Together these used 17 vCPU-minutes."]}}